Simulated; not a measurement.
{"formula": "C19H15BBrNO2", "space_group": "P-1", "property": "spin–orbit splittings at the band edges", "method": {"name": "r²SCAN with spin–orbit coupling", "program": "dft", "known_error": "In our tests on 11 semiconductors with no atom heavier than tellurium, r²SCAN's split-off energies were typically 5% under the measured ones (in Carrier and Wei, arXiv:cond-mat/0403409), while its gaps are usually too narrow, and its spin splittings have had only one test against measurement (Sakano et al., arXiv:1205.3005)."}, "notes": ["The bands, and so the gap, were made self-consistent with spin–orbit coupling, with no atom moved.", "The crystal has an inversion, which with time reversal keeps every level twofold, so no band's spins are split.", "Coordinates of k are in the reciprocal axes of the conventional cell.", "The remaining notes are on the crystal's structure and ground state.", "In a crystal of molecules, the gap in r²SCAN+rVV10 was typically 35 to 45% narrower than by G₀W₀ in our tests."], "structure": {"cell": {"a": 7.051, "b": 10.887, "c": 11.513, "alpha": 108.62, "beta": 104.13, "gamma": 96.96}, "sites": [["C", "2i", 0.0017, 0.0159, 0.3394], ["C", "2i", 0.031, 0.1538, 0.1764], ["C", "2i", 0.0454, 0.3492, 0.7864], ["C", "2i", 0.0653, 0.4848, 0.8011], ["C", "2i", 0.1099, 0.8273, 0.7571], ["C", "2i", 0.1219, 0.8968, 0.676], ["C", "2i", 0.1349, 0.3125, 0.886], ["C", "2i", 0.141, -0.0009, 0.2718], ["C", "2i", 0.1745, 0.5815, 0.916], ["C", "2i", 0.1588, 0.0668, 0.1888], ["C", "2i", 0.2488, 0.4101, 0.0064], ["C", "2i", 0.2688, 0.5475, 0.0217], ["C", "2i", 0.3157, 0.3492, 0.5437], ["C", "2i", 0.3389, 0.4872, 0.5687], ["C", "2i", 0.381, 0.6426, 0.1406], ["C", "2i", 0.4087, 0.3052, 0.6368], ["C", "2i", 0.446, 0.4633, 0.2162], ["C", "2i", 0.4717, 0.6032, 0.2404], ["C", "2i", 0.4565, 0.5786, 0.6845], ["H", "2i", 0.0064, 0.4887, 0.2795], ["H", "2i", 0.0416, 0.7259, 0.3057], ["H", "2i", -0.0116, 0.9608, 0.4014], ["H", "2i", 0.0403, 0.2076, 0.1125], ["H", "2i", 0.1218, 0.2091, 0.8755], ["H", "2i", 0.2089, 0.7605, 0.7683], ["H", "2i", 0.1932, 0.6862, 0.9306], ["H", "2i", 0.2371, 0.9303, 0.2827], ["H", "2i", 0.2253, 0.2791, 0.4501], ["H", "2i", 0.2653, 0.5209, 0.4938], ["H", "2i", 0.3461, 0.2143, 0.0742], ["H", "2i", 0.3979, 0.7473, 0.1542], ["H", "2i", 0.3909, 0.1996, 0.6194], ["H", "2i", 0.4711, 0.9112, 0.0432], ["H", "2i", 0.4783, 0.684, 0.7023], ["B", "2i", 0.3112, 0.0388, 0.1089], ["O", "2i", 0.3769, 0.924, 0.0945], ["O", "2i", 0.3767, 0.1224, 0.0533], ["N", "2i", 0.3361, 0.3712, 0.1023], ["Br", "2i", 0.3087, 0.8683, 0.5802]], "relaxed_in": "r²SCAN+rVV10", "starting_structure": "a measured one from the Crystallography Open Database"}, "values": {"r²SCAN_gap_without_the_coupling_eV": 2.15, "r²SCAN_gap_with_the_coupling_eV": 2.15, "valence_top_at": "zone-boundary point k = (0.5, −0.5, 0)", "conduction_bottom_at": "zone-boundary point k = (0.5, 0, 0)", "valence_spin_splitting_meV": 0, "valence_spin_splitting_coefficient_α_eV_Å": 0, "conduction_spin_splitting_meV": 0, "conduction_spin_splitting_coefficient_α_eV_Å": 0}, "ground_state": {"method": "r²SCAN+rVV10", "program": "dft", "energy_above_hull_meV_per_atom": 212, "magnetic_order": "none"}, "notes_on_the_results": {"notes": ["Without the coupling, neither edge is a threefold level that lies clear of the other bands, so no split-off energy is given.", "The remaining notes are on the crystal's structure and ground state.", "Its volume ends 7% smaller than in the measured structure from which it began. The calculation leaves out thermal and zero-point expansion."]}, "run_times": {"this_property": ["r²SCAN single point, 2 runs (78 atoms): 15 s (12 k-points) and 39 s (60 k-points) on 16 vCPUs (Intel Xeon).", "r²SCAN single point with band energies, 2 runs (78 atoms, 12 k-points): 28 s (bands at 29 k-points) and 33 s (bands at 67 k-points) on 16 vCPUs (Intel Xeon).", "r²SCAN+SOC single point with band energies (78 atoms, 12 k-points, with a search for the band edges over many further k-points): 44 s on 16 vCPUs (Intel Xeon).", "Together these used 42 vCPU-minutes."]}}